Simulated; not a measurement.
{"formula": "Sr3IrO6", "space_group": "R-3", "property": "magnetic ordering temperature, exchange couplings and magnons", "method": {"name": "r²SCAN fit to collinear orders' energies, with a classical Monte Carlo", "program": "The DFT code and UppASD 6.0.2", "known_error": "On insulators in our tests, it came within a quarter of the measured ordering temperature for 8 of 17, and was mostly too high."}, "notes": ["These values belong to the calculated collinear order, which may well not be the real one, and another order would have others.", "The couplings are from the energies of collinear orders, with the relaxed crystal held. 10 runs were made, in cells of up to 40 atoms. The k-meshes have 27 to 54 points.", "The model leaves out anisotropy, which can hold a collinear order against a small gain.", "The Curie–Weiss temperature is much rougher than an ordering temperature, and can have the wrong sign where couplings compete.", "A coupling's neighbours are the number of such pairs that an atom of its first site has, on average.", "With the same couplings, quantum spins S would have mean-field and Curie–Weiss temperatures (S + 1)/S times as large as these classical ones.", "An element's sites are numbered as they come in the structure.", "The values leave out spin–orbit coupling.", "The remaining notes are on the crystal's structure and ground state.", "With spin–orbit coupling a gap in r²SCAN is usually too narrow, so it needn't be nearer the real one than the gap without.", "The magnetic orders were compared without spin–orbit coupling, which is strong on Ir, and can change which is lowest.", "r²SCAN can choose the wrong magnetic order, or give one to a crystal that really has none."], "caution": "The crystal's structure or ground state is in some doubt; see the notes after the results.", "structure": {"cell": {"a": 9.841, "c": 11.389}, "sites": [["Sr", "18f", 0.0409, 0.27, 0.2039], ["Ir", "3a", 0, 0, 0], ["Ir", "3b", 0, 0, 0.5], ["O", "18f", 0.0261, 0.1724, 0.9014], ["O", "18f", 0.0255, 0.1768, 0.4059]], "relaxed_in": "r²SCAN", "starting_structure": "a calculated one from the Alexandria database"}, "values": {"curie_temperature_K": null, "mean_field_temperature_K": null, "curie_weiss_temperature_K": -95, "model_keeps_the_order": false, "magnon_bandwidth_meV": null, "mean_spins_with_what_they_induce_μB": {"Ir1": 3.0, "Ir2": 3.0}, "chief_couplings": [{"pair": "Ir1–Ir2", "distance_Å": 5.69, "neighbours": 2, "spins": "opposed", "J_meV": -0.45}, {"pair": "Ir1–Ir2", "distance_Å": 5.99, "neighbours": 6, "spins": "opposed", "J_meV": -2.61}, {"pair": "Ir1–Ir1", "distance_Å": 6.83, "neighbours": 6, "spins": "parallel", "J_meV": -1.22}, {"pair": "Ir2–Ir2", "distance_Å": 6.83, "neighbours": 6, "spins": "parallel", "J_meV": -1.4}]}, "ground_state": {"method": "r²SCAN", "program": "dft", "energy_above_hull_meV_per_atom": 38, "magnetic_order": "ferrimagnetic"}, "notes_on_the_results": {"notes": ["They are fitted to E = −Σ J e·e over pairs of unit vectors, so a positive J favours parallel spins. There are 4 couplings, out to 6.8 Å, which take in those of longer bonds. The fit misses the energies by 0.05 meV per spin, where those energies span 17 meV per spin.", "All of one atom's couplings add up to: Ir1 +9.25, Ir2 +8.15 meV. In such a sum each counts as positive where it favours this order. In the model, parallel spins lie 17 meV per spin above this order, with the structure held.", "Cooled in UppASD, the model ends in a spiral or canted state, 1.1 meV per spin below this order. That gain is 19.9% of the cooled state's energy. In that state the Ir1–Ir2 pairs at 5.99 Å that are opposed in this order have a mean cosine of −0.50, and the Ir2–Ir2 pairs at 6.83 Å that are parallel in this order have a mean cosine of −0.50.", "In a classical Monte Carlo (UppASD) the cooled state orders at 23 K, against 42 K in mean field. Since that state isn't the collinear order that was calculated, neither of its temperatures is given as a value.", "The remaining notes are on the crystal's structure and ground state.", "The crystal lies 38 meV per atom above another structure of this formula, one built by analogy with a form of Sr₃WO₆, in space group P1.", "Its opposed Ir moments are equal, as in an antiferromagnet, and it counts as ferrimagnetic only because no symmetry relates their sites.", "Without a U, the gap in r²SCAN of a compound with moments on an open d shell can be several times too narrow."]}, "run_times": {"this_property": ["r²SCAN single point, 2 runs (20 atoms, 54 k-points, spin-polarised): 18 s each on 4 vCPUs (AMD EPYC).", "r²SCAN single point, 8 runs (40 atoms, spin-polarised): from 11 s (3×3×3 k-mesh) to 24 s (36 k-points) on 16 vCPUs (AMD EPYC), summing to 2.4 min.", "UppASD, classical Heisenberg Monte Carlo temperature scan with the model's ground state (2 spins and 14 couplings per cell, supercells of some thousands of spins): 22 s on 16 vCPUs (Intel Xeon).", "Together these used 46 vCPU-minutes."]}}